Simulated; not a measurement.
{"formula": "ThPd2Si2", "space_group": "I4/mmm", "property": "relaxed structure and formation energy", "method": {"name": "r²SCAN", "program": "our DFT code", "known_error": "On alloys and other crystals with few anions or none in our tests, it missed measured formation enthalpies by 0.05 eV per atom and volumes by 1.5% on average. Its competing phases and elements may have used one too. Put on one zero, their energies agreed within 0.13 meV per atom in nine of ten, but about one magnetic run in fifty ended in another state."}, "notes": ["A learned potential took the relaxation's first steps, and DFT finished it. No distortion of lower symmetry was looked for, except any that an order of spins or orbitals brings, so the crystal may be unstable against one.", "The values with spin–orbit coupling rest on a further run, with no atom moved. All the others leave it out. In our tests on ThN and ThTe, the coupling raised the formation energy by 0.01 eV per atom in our DFT code, but by 0.06 and 0.03 in VASP.", "The hull is built from a list of measured and predicted phases of these elements, in the same method. Most of those were relaxed by a learned potential and then loosely by DFT, which in a few left the potential's cell as it was.", "In our tests the cohesive energies of 22 transition metals missed by 0.4 eV per atom on average, and a compound carries its elements' errors in proportion.", "In our tests the cohesive energies of Th to Cm missed by up to 1 eV per atom.", "The states at the Fermi level are averaged over about 0.1 eV.", "Thorium has no stable isotope, so this crystal is radioactive."], "caution": "Some of these results are doubtful; see the notes after them.", "values": {"formation_energy_eV_per_atom": -0.965, "energy_above_hull_meV_per_atom": 0, "cohesive_energy_eV_per_atom": 5.66, "band_gap_eV": 0.0, "states_at_fermi_level_per_eV_per_atom": 0.42, "unenhanced_sommerfeld_coefficient_mJ_per_K2_per_mol_of_atoms": 1.0, "density_g_per_cm3": 9.32, "volume_Å3_per_atom": 17.85, "magnetic_order": "none", "formation_energy_with_spin_orbit_eV_per_atom": -0.964, "band_gap_with_spin_orbit_eV": 0.0, "states_at_fermi_level_with_spin_orbit_per_eV_per_atom": 0.42, "dimensions_of_bonding": 3, "is_polar": false, "nearest_neighbours_Å": {"Si–Si": 2.37, "Pd–Si": 2.49, "Th–Si": 3.21}, "neighbours": {"Th": "8 Si at 3.21 Å and 8 Pd at 3.27 Å [2 more Si at 3.82 Å]", "Pd": "4 Si at 2.49 Å, 4 Pd at 2.99 Å and 4 Th at 3.27 Å", "Si": "1 Si at 2.37 Å, 4 Pd at 2.49 Å and 4 Th at 3.21 Å [1 more Th at 3.82 Å]"}, "lowest_mixture_of_other_formulas": [{"formula": "Th2Pd3Si3", "space_group": "Pmmn", "share_of_atoms": 0.6, "formation_energy_eV_per_atom": -0.972, "structure_is_by_analogy": true}, {"formula": "Th2Pd3Si5", "space_group": "Ibam", "share_of_atoms": 0.25, "formation_energy_eV_per_atom": -0.804, "structure_is_by_analogy": true}, {"formula": "Pd2Si", "space_group": "P-62m", "share_of_atoms": 0.15, "formation_energy_eV_per_atom": -0.683, "structure_is_from": "the Materials Project"}], "energy_above_that_mixture_meV_per_atom": -78}, "structure": {"cell": {"a": 4.224, "c": 10.006}, "sites": [["Th", "2a", 0, 0, 0], ["Pd", "4d", 0, 0.5, 0.25], ["Si", "4e", 0, 0, 0.3815]], "relaxed_in": "r²SCAN", "before_relaxation": {"source": "a calculated one from the Materials Project", "space_group": "I4/mmm", "cell": {"a": 4.222, "c": 10.018}, "sites": [["Th", "2a", 0, 0, 0], ["Pd", "4d", 0, 0.5, 0.25], ["Si", "4e", 0, 0, 0.3817]]}}, "measured": ["Measured at an unlisted temperature: a = 4.187 Å and c = 9.920 Å (Shelton et al., Solid State Communications 52, 797, 1984; COD 1539346). The relaxed volume is 2.7% larger. Only the cell is compared, since that entry's coordinates are uncertain."], "notes_on_the_results": {"notes": ["The formation energy is relative to fcc Th, fcc Pd (ferromagnetic in r²SCAN, unlike the real metal; the moments lower it by about 10 meV per atom) and diamond Si.", "Learned potentials relaxed some other structures of this formula and put them higher, and DFT didn't calculate them, so one may still be lower. The nearest is in space group P4/nmm, and is estimated to lie about 45 meV per atom higher.", "The relaxed crystal is itself among the listed phases, one from the Materials Project, and the Materials Project or the COD lists a sample in its space group.", "No lower state came from starting with parallel or opposed spins."]}, "run_times": {"relaxation_and_ground_state": ["Our DFT code, r²SCAN single point, 11 runs: from 5 s (5 atoms, 432 k-points, light settings) to 30 s (10 atoms, 216 k-points, spin-polarised, light settings) on 4 vCPUs (AMD EPYC), summing to 1.8 min.", "Our DFT code, r²SCAN single point (10 atoms, 256 k-points, spin-polarised, light settings): 12 s on 16 vCPUs (AMD EPYC).", "Our DFT code, r²SCAN relaxation (5 atoms, 512 k-points, 6 steps): 13 s on 4 vCPUs (AMD EPYC).", "Our DFT code, r²SCAN single point with band energies (5 atoms, 512 k-points, bands at 210 k-points): 11 s on 4 vCPUs (AMD EPYC).", "Our DFT code, r²SCAN single point with density of states (5 atoms, 243 k-points, 1,944-point k-mesh for the density of states): 13 s on 4 vCPUs (AMD EPYC).", "Our DFT code, r²SCAN+SOC single point with density of states (5 atoms, 243 k-points, 1,944-point k-mesh for the density of states): 8 s on 16 vCPUs (AMD EPYC).", "Together these used 15 vCPU-minutes."]}}